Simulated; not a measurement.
{"material": "amorphous Zr₀.₈Sc₀.₂O₁.₁₆N₀.₅ on GaN", "family": "amorphous insulators on GaN and silicon carbide", "design": {"channel": "GaN", "host": "Zr", "guest": "Sc", "share": 0.2, "nitrogen": 0.3}, "what": "band alignment of amorphous Zr₀.₈Sc₀.₂O₁.₁₆N₀.₅ on GaN(0001)", "method": "The line-up is the mean of 10 stacks in r²SCAN, and the insulator's edges are the median of 6 vibrating cells in dielectric-dependent PBE0. All were quenched with the learned potential PET-MAD. The channel's edges are HSE06's, with spin–orbit coupling. The code is our DFT code, but for the channel's lattice and spin–orbit shift and the permittivity, which are VASP's. The interfaces are abrupt, with no interlayer. A stack has a gap if r²SCAN gives it over 0.3 eV at its one k-point. The others are averaged in, and the barriers are unsound if they are the majority. The optical permittivity is from r²SCAN in VASP.", "check_against_measurements": {"summary": "Barriers for holes were compared with 18 photoemission values from three groups, mostly of simple oxides on GaN. A change of insulator within one group's values was 0.63 eV off, against 1.03 eV for predicting no change, but among the metal oxides alone it was hardly better than predicting no change. Barriers for electrons failed the same check (1.6 eV off, no better than no change), and oxynitrides, the interface's own dipole and the other properties are unchecked.", "properties": {"barrier for holes": {"bar": "missed, with an error in a change of 0.63 eV, where 0.5 was allowed and predicting no change gives 1.03", "least_change_taken_as_resolved": "0.65 eV"}}, "failed": {"barrier for electrons": "an error in a change of 1.63 eV, against a bar of 0.50 and 1.60 for predicting no change"}}, "known_limit": "Against 12 measured cases on GaN and SiC, ten of this method's conduction edges were within about 0.8 eV, as often high as low. MgO's was about 3 eV too low, and that of an oxide of Al and Ti 1.5 eV too high. So a change in the barrier for electrons between insulators was no better than predicting none.", "caveats": ["By our own rule, a cell is partly crystallised if its cations' strongest Bragg peak is over half a perfect crystal's. Glassy ones have 0.15 to 0.4 of it, and some lie between.", "The hybrid's gaps of these glasses can miss those of real films by about 2 eV either way. Silica's is 9.9 eV against a measured 8.9 (Afanas'ev and Stesmans, 2000), and MgO's barriers on GaN are 2.3 eV for holes and 0.1 for electrons, against a measured 1.2 and 2.8 (Supardan and colleagues, 2019)."], "against_photoemission": "This very pair wasn't compared. In the check's ZrO₂ on GaN, the insulator's conduction edge over the channel's valence edge is 0.32 eV below one group's measured value, and the barrier for holes is 0.75 eV above one group's measured value. Nitrogen moves the valence edge, and this design may miss by another amount.", "percent_of_stacks_with_a_gap": 100.0, "channel_gap_ev": 3.154, "values": {"electron_barrier_ev": 0.653, "hole_barrier_ev": 0.045, "insulator_gap_ev": 3.852, "density_g_cm3": 5.097, "optical_permittivity": 5.527}, "standard_errors_of_sampling": {"electron_barrier_ev": 0.097, "hole_barrier_ev": 0.089, "insulator_gap_ev": 0.054, "density_g_cm3": 0.046, "optical_permittivity": 0.022}, "partly_crystallised_but_counted_with_the_rest": {"stacks": "2 of 10", "cells_of_the_glass": "0 of 6"}, "definitions": "The barrier for holes is the channel's valence edge less the insulator's, and that for electrons is the insulator's conduction edge less the channel's. By our own rule, the glass's valence edge passes over one filled level for every 20 anions, which in oxides usually puts it 0.2 to 0.7 eV under the highest, and with nitrogen can put it further. Its conduction edge passes over up to as many empty levels that are spread over fewer than ten atoms.", "run_times": ["r²SCAN and HSE06 on the channel's crystal in our DFT code (4 atoms): 11 s on 16 vCPUs (Intel Xeon).", "melt, quench and vibrations of the glass with PET-MAD, 6 runs (106 atoms): 1,430 to 2,281 s each on 4 vCPUs (AMD EPYC, Intel Xeon).", "r²SCAN relaxation of the glass in our DFT code, 6 runs (106 atoms): 239 to 864 s each on 16 vCPUs (Intel Xeon).", "levels of the glass in our DFT code, once with HSE06 and twice with dielectric-dependent PBE0, 6 runs (106 atoms): 340 to 555 s each on 16 vCPUs (Intel Xeon).", "melt and quench of the insulator on the channel with PET-MAD, 10 runs (282 atoms): 1,358 to 2,262 s each on 16 vCPUs (AMD EPYC).", "r²SCAN relaxation of the stack in our DFT code, 10 runs (372 atoms): 387 to 664 s each on 16 vCPUs (Intel Xeon)."]}